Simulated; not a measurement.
{"formula": "Ti2V3Co", "space_group": "R-3m", "property": "orbital make-up of the electronic states", "method": {"name": "r²SCAN, with Löwdin's projections of the states", "program": "our DFT code", "known_error": "In our tests on 61 crystals, our DFT code and VASP agreed within 0.05 eV on a centre and 1 point on a share nine times in ten, but another choice of orbitals often changes a share by 10 to 60% of itself, and typically moves a centre by 0.1 eV, or by 0.3 for an early metal's d and 0.7 for a metal's p."}, "notes": ["Our DFT code projects the states on free atoms' orbitals, made orthogonal by Löwdin's method, and our own script averages over energy, so counts and shares are approximate.", "A shell's centre is the mean energy of the middle 80% of its filled states, over all its element's atoms, and its marks are the means around their 10% and 90% points. Its count includes its share of the bonds, so a formally empty shell has one too.", "Energies are from the Fermi level, and states are counted down to −12 eV, or −17 for Ti 3d and V 3d. A shell may have gaps between its marks, so its centre is a mean and needn't be a level. Weight in a distant band can pull a mark far out, and the centre too.", "Densities of states are of both spins, and are converged to about 5%, except beside narrow peaks and in dips. Those at the Fermi level are averaged over about 0.1 eV, so beside a steep edge they take in its tail.", "The rest of the states lies in shells that aren't named, such as most elements' outer s, or in no orbital, as between the atoms. Most metals' empty p shells aren't projected on, so their neighbours' counts and shares take in part of that weight.", "The remaining notes are on the crystal's structure and ground state.", "r²SCAN puts the magnetic metals Cr, Fe and Co too low in energy beside many of their compounds, so one that has been made can seem unstable, most of all where that element is among its competing phases."], "structure": {"cell": {"a": 4.955, "c": 11.865}, "sites": [["Ti", "6c", 0, 0, 0.3745], ["V", "9d", 0.5, 0, 0.5], ["Co", "3a", 0, 0, 0]], "relaxed_in": "r²SCAN", "starting_structure": "a guess, made by putting other elements into a known structure and scaling its cell"}, "values": {"filled_shells": {"Ti 3d": {"electrons_per_atom": 2.9, "centre_eV": -1.31, "lower_mark_eV": -3.2, "upper_mark_eV": -0.4}, "V 3d": {"electrons_per_atom": 4.0, "centre_eV": -1.58, "lower_mark_eV": -3.3, "upper_mark_eV": -0.5}, "Co 3d": {"electrons_per_atom": 7.8, "centre_eV": -2.39, "lower_mark_eV": -3.3, "upper_mark_eV": -1.3}}, "states_at_the_fermi_level_per_eV_per_atom": 0.49, "mean_states_per_eV_per_atom_in_ranges_from_the_fermi_level": {"−1.5 to 0 eV": 1.35, "−0.3 to 0 eV": 0.46, "0 to 0.3 eV": 0.86, "0 to 1.5 eV": 1.13}, "shares_at_the_fermi_level_percent": {"V 3d": 47, "Ti 3d": 29, "Co 3d": 14, "the rest": 10}, "states_at_the_fermi_level_per_eV_per_atom_of_its_element": {"Ti 3d": 0.42, "V 3d": 0.47, "Co 3d": 0.4}}, "ground_state": {"method": "r²SCAN", "program": "our DFT code", "energy_above_hull_meV_per_atom": 19, "magnetic_order": "none"}, "notes_on_the_results": {"notes": ["Within 1.5 eV of the Fermi level the density of states, per eV and atom and averaged over about 0.1 eV, is highest (2.50) at −0.65 eV. It stays above half of that from −1.03 to −0.38 eV. Within 1.5 eV of the Fermi level it is lowest (0.45) at −0.15 eV."]}, "run_times": {"this_property": ["Our DFT code, r²SCAN single point with density of states (6 atoms, 9×9×9 k-mesh, 16×16×16 k-mesh for the density of states): 14 s on 16 vCPUs (AMD EPYC)."]}}